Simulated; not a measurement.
{"material": "amorphous Si₆₆H₃₄ at 1.916 g/cm³", "family": "covalent amorphous films", "design": {"base": "Si", "second": "H", "second_percent": 34, "third": null, "third_percent": 0, "fourth": null, "fourth_percent": 0, "packing": 89}, "nominal_atomic_percent": {"H": 34.0, "Si": 66.0}, "method": "One cell of this glass, which learned potentials quenched from the melt and DFT then relaxed. One cell's values scatter about the glass's. Springs hindered gas molecules from forming while it was hot, and where there is Si they also hinder any O from bonding to C or H. The density is an input. So fast a quench leaves far more dangling bonds than a real film has, and the composition may really crystallise or unmix. VASP then calculated the cells in r²SCAN+rVV10 at one k-point, without spin. A cell counts as relaxed if no force is over 0.15 eV/Å. A learned potential proposes how the ions follow a strain or a field, and directions in which it slides are pinned. That can leave one cell's modulus a fifth too high. The moduli are Voigt's averages, an upper bound. Neighbours are counted within 0.4 Å of the sum of their covalent radii but not across four-membered rings, and their means are over the atoms other than hydrogen. The mean bond length averages each kind of bond's median, and leaves out bonds to hydrogen. The formation energy is from the elements' crystals and molecules, whose runs had their own cutoff and k-meshes, with no correction. The electrons' responses are plain r²SCAN's. The spectrum is of independent electrons on a finer mesh, with the empty bands raised by HSE06's shift. The index is at 633 nm, from ε∞ in a finite field, with that spectrum's dispersion. A defect's absorption can pull a cell's index below √ε∞.", "check_against_measurements": {"summary": "Against measurements on deposited films, at their measured densities, this method's mean error, and its root-mean-square error in a change, were: Young's modulus 15% high and 31% (9 cases, and 4 with no value); index 31% high and 76% (10 cases, and 7 with no value); dielectric constant κ 4% low and 23% (13 cases, and 1 with no value). Over amorphous materials of all sorts, they were 1% high and 2% for 50 bond lengths, and 1% high and 13% for 53 coordination numbers. The index did no better than predicting no change. No formation energy or thermal conductivity was compared.", "properties": {"Young's modulus": {"bar": "missed, with an error in a change of 31%, against a bar of 22% and 143% for predicting no change", "least_change_taken_as_resolved": "37%"}, "dielectric constant κ": {"bar": "missed, with an error in a change of 23%, against a bar of 15% and 40% for predicting no change", "least_change_taken_as_resolved": "27%"}, "mean bond length": {"bar": "missed, with an error in a change of 2.7% among films, against a bar of 2% and 22% for predicting no change", "least_change_taken_as_resolved": "4%"}, "mean coordination number": {"bar": "missed, with an error in a change of 13% (15% among films), against a bar of 10% and 69% for predicting no change", "least_change_taken_as_resolved": "17%"}}, "failed": {"refractive index": "an error in a change of 76%, against a bar of 3.5% and 18% for predicting no change"}}, "doubts": ["Its gap in r²SCAN is under 0.25 eV on the spectrum's finer mesh, and defect levels often inflate such a cell's ε∞, which here is 9.9."], "atoms_in_the_cell": {"H": 44, "Si": 86}, "density_g_per_cm3": 1.916, "youngs_modulus_gpa": 64.304, "mean_coordination": 4.0, "mean_bond_length_angstrom": 2.343, "formation_energy_ev_per_atom": 0.198, "pressure_gpa": 0.774, "bulk_modulus_gpa": 40.379, "shear_modulus_gpa": 26.043, "electronic_dielectric_constant": 9.854, "hse06_gap_between_levels_at_gamma_ev": 0.557, "failures": [], "structure_from_the_learned_potential": {"cubic_cell_side_angstrom": 12.87, "positions_angstrom": {"H": [[4.915, 4.083, 10.418], [6.405, 7.308, 12.24], [11.121, 2.032, 0.937], [6.602, 6.229, 10.094], [4.436, 6.752, 11.32], [6.586, 4.884, 0.452], [1.58, 11.221, 10.811], [4.911, 4.296, 1.706], [11.939, 2.334, 9.394], [1.296, 5.654, 2.963], [7.842, 2.946, 11.012], [5.079, 0.242, 4.063], [10.515, 11.235, 5.859], [7.97, 2.425, 8.794], [12.829, 12.086, 9.601], [2.622, 4.972, 5.405], [10.696, 12.625, 7.541], [0.187, 3.715, 7.057], [2.271, 6.939, 9.278], [2.593, 4.494, 9.946], [8.706, 5.128, 10.302], [11.078, 0.132, 4.243], [9.77, 10.84, 3.651], [10.346, 3.48, 7.983], [0.388, 1.102, 3.983], [3.008, 1.056, 5.22], [2.389, 0.767, 10.081], [0.436, 12.59, 7.259], [9.827, 5.808, 12.345], [10.81, 3.555, 3.673], [11.949, 5.273, 3.088], [6.18, 2.107, 10.06], [1.29, 3.315, 2.447], [0.371, 1.563, 11.452], [10.428, 1.474, 6.476], [2.569, 0.222, 2.137], [11.276, 0.464, 11.191], [2.581, 2.678, 7.013], [12.178, 3.971, 12.255], [8.997, 0.76, 2.465], [3.088, 3.861, 12.286], [10.037, 3.408, 10.323], [5.469, 2.424, 2.239], [1.632, 1.744, 0.587]], "Si": [[11.212, 6.252, 2.252], [10.04, 11.918, 8.67], [3.612, 0.557, 9.242], [0.625, 10.336, 0.71], [7.952, 9.299, 5.663], [3.769, 2.436, 7.884], [11.78, 0.478, 1.187], [2.615, 11.821, 2.933], [5.815, 5.67, 6.084], [11.695, 10.47, 12.119], [6.094, 10.575, 2.825], [0.798, 0.813, 12.661], [7.428, 9.145, 7.89], [7.998, 0.157, 4.969], [0.504, 10.906, 2.994], [12.37, 6.952, 0.393], [9.671, 5.227, 0.844], [2.268, 5.01, 12.77], [2.031, 4.59, 2.241], [9.48, 5.734, 5.783], [11.928, 10.916, 9.801], [7.499, 5.238, 1.574], [7.632, 3.651, 3.29], [10.467, 8.147, 3.464], [7.947, 6.097, 9.477], [9.837, 9.529, 1.692], [9.911, 0.292, 10.608], [3.923, 4.256, 9.331], [10.253, 11.634, 0.668], [10.672, 8.484, 12.624], [5.292, 10.202, 11.175], [6.086, 1.33, 1.442], [3.536, 8.153, 1.32], [9.039, 8.111, 9.255], [5.691, 2.202, 6.588], [9.838, 2.946, 0.529], [11.512, 6.553, 6.564], [0.725, 9.448, 6.75], [6.332, 12.827, 3.299], [8.729, 11.525, 11.771], [2.107, 8.145, 10.152], [3.198, 7.099, 12.092], [7.688, 11.475, 8.402], [4.497, 1.062, 12.678], [7.791, 5.279, 7.302], [7.711, 2.958, 7.428], [4.153, 11.632, 12.646], [3.919, 9.454, 9.414], [0.958, 8.633, 3.744], [0.122, 8.994, 9.013], [12.31, 0.101, 3.421], [8.517, 7.403, 4.464], [1.899, 11.666, 12.196], [2.978, 12.433, 5.141], [4.319, 5.959, 7.828], [9.598, 3.8, 4.504], [5.49, 0.907, 10.613], [8.864, 9.141, 11.297], [4.238, 4.648, 2.981], [1.483, 11.638, 6.774], [5.802, 9.788, 4.981], [6.986, 7.187, 2.682], [6.531, 12.825, 6.735], [7.495, 9.192, 1.601], [4.081, 10.439, 1.742], [4.673, 6.964, 3.074], [11.168, 3.586, 9.207], [3.372, 11.362, 8.172], [0.122, 5.172, 11.868], [4.76, 11.438, 6.272], [6.774, 11.862, 10.518], [4.718, 7.807, 5.357], [5.152, 8.179, 7.892], [9.176, 2.374, 11.284], [12.062, 8.375, 5.203], [9.174, 1.992, 5.862], [6.787, 8.747, 12.273], [11.251, 7.44, 8.737], [0.354, 5.168, 7.41], [5.672, 3.751, 4.681], [2.357, 8.12, 5.583], [12.334, 5.523, 9.601], [9.289, 11.105, 5.037], [1.202, 8.201, 1.445], [8.268, 1.916, 1.856], [2.354, 5.956, 6.507]]}}, "structure_relaxed_by_dft": {"cubic_cell_side_angstrom": 12.87, "positions_angstrom": {"H": [[4.912, 4.079, 10.387], [6.379, 7.306, 12.21], [11.206, 2.061, 0.951], [6.577, 6.199, 10.066], [4.39, 6.782, 11.226], [6.606, 4.761, 0.441], [1.604, 11.258, 10.811], [4.869, 4.174, 1.67], [11.939, 2.326, 9.422], [1.341, 5.749, 2.956], [7.911, 2.96, 11.045], [5.117, 0.23, 4.067], [10.554, 11.212, 5.892], [7.958, 2.399, 8.816], [12.851, 12.097, 9.579], [2.561, 4.998, 5.414], [10.683, 12.614, 7.512], [0.2, 3.709, 7.078], [2.245, 6.919, 9.242], [2.565, 4.508, 9.945], [8.714, 5.117, 10.289], [11.05, 0.171, 4.235], [9.836, 10.855, 3.668], [10.227, 3.479, 8.112], [0.381, 1.13, 3.958], [3.036, 1.054, 5.223], [2.377, 0.75, 10.092], [0.437, 12.644, 7.272], [9.84, 5.771, 12.359], [10.792, 3.543, 3.661], [11.968, 5.277, 3.087], [6.191, 2.109, 10.053], [1.172, 3.409, 2.434], [0.348, 1.627, 11.455], [10.446, 1.464, 6.504], [2.613, 0.24, 2.149], [11.314, 0.428, 11.174], [2.567, 2.656, 6.992], [12.162, 3.984, 12.252], [9.152, 0.713, 2.532], [3.091, 3.876, 12.289], [10.151, 3.48, 10.507], [5.633, 2.449, 2.219], [1.568, 1.774, 0.648]], "Si": [[11.232, 6.262, 2.257], [10.042, 11.918, 8.654], [3.607, 0.56, 9.255], [0.629, 10.363, 0.688], [7.951, 9.286, 5.636], [3.744, 2.436, 7.887], [11.758, 0.426, 1.151], [2.631, 11.831, 2.934], [5.813, 5.666, 6.066], [11.686, 10.493, 12.116], [6.084, 10.572, 2.812], [0.793, 0.85, 12.648], [7.41, 9.125, 7.866], [8.021, 0.122, 4.979], [0.505, 10.938, 2.968], [12.36, 6.968, 0.365], [9.687, 5.204, 0.868], [2.282, 5.031, 12.775], [2.017, 4.627, 2.248], [9.483, 5.732, 5.788], [11.941, 10.933, 9.797], [7.493, 5.174, 1.569], [7.638, 3.613, 3.318], [10.439, 8.142, 3.464], [7.933, 6.081, 9.463], [9.801, 9.514, 1.695], [9.947, 0.289, 10.587], [3.901, 4.276, 9.315], [10.183, 11.615, 0.66], [10.663, 8.505, 12.617], [5.261, 10.22, 11.192], [6.174, 1.317, 1.409], [3.531, 8.136, 1.293], [9.018, 8.112, 9.235], [5.681, 2.17, 6.602], [9.86, 2.908, 0.606], [11.518, 6.556, 6.556], [0.709, 9.478, 6.741], [6.367, 12.823, 3.283], [8.713, 11.529, 11.719], [2.094, 8.131, 10.121], [3.183, 7.112, 12.059], [7.679, 11.457, 8.395], [4.496, 1.126, 12.712], [7.78, 5.253, 7.29], [7.701, 2.935, 7.447], [4.178, 11.676, 12.665], [3.904, 9.464, 9.439], [0.946, 8.653, 3.706], [0.115, 8.993, 9.007], [12.294, 0.118, 3.422], [8.489, 7.371, 4.437], [1.925, 11.697, 12.202], [2.981, 12.429, 5.149], [4.326, 5.994, 7.825], [9.604, 3.786, 4.532], [5.485, 0.932, 10.629], [8.856, 9.122, 11.285], [4.239, 4.588, 2.955], [1.468, 11.673, 6.79], [5.792, 9.788, 4.962], [6.951, 7.146, 2.655], [6.519, 12.793, 6.724], [7.464, 9.169, 1.587], [4.064, 10.428, 1.729], [4.629, 6.923, 3.072], [11.168, 3.584, 9.254], [3.368, 11.362, 8.185], [0.133, 5.169, 11.867], [4.747, 11.409, 6.277], [6.741, 11.872, 10.502], [4.716, 7.832, 5.368], [5.132, 8.235, 7.877], [9.242, 2.365, 11.305], [12.058, 8.385, 5.182], [9.182, 1.968, 5.892], [6.765, 8.746, 12.251], [11.227, 7.448, 8.724], [0.341, 5.166, 7.428], [5.666, 3.71, 4.696], [2.366, 8.173, 5.549], [12.324, 5.544, 9.613], [9.332, 11.077, 5.055], [1.198, 8.215, 1.408], [8.339, 1.837, 1.96], [2.337, 6.008, 6.507]]}}, "run_times": ["melt and quenches on learned NEPs in LAMMPS, and an anneal on PET-MAD-S 1.6, 6 runs (129 to 130 atoms): 7,398 to 7,443 s each on 4 vCPUs (AMD EPYC).", "r²SCAN+rVV10 relaxation in VASP, 6 runs (129 to 130 atoms): 359 to 865 s each on 16 vCPUs (AMD EPYC).", "r²SCAN response to a field in VASP, with no result, 3 runs: 74 to 80 s each on 16 vCPUs (AMD EPYC).", "r²SCAN+rVV10 elastic constants in VASP, 6 runs (129 to 130 atoms): 526 to 1,312 s each on 16 vCPUs (AMD EPYC, Intel Xeon).", "HSE06 levels in VASP, 4 runs (129 to 130 atoms): 65 to 502 s each on 16 vCPUs (AMD EPYC, Intel Xeon).", "r²SCAN optical spectrum in VASP, 4 runs (129 to 130 atoms): 290 to 882 s each on 16 vCPUs (AMD EPYC).", "r²SCAN response to a field in VASP (130 atoms): 1,508 s on 16 vCPUs (AMD EPYC).", "r²SCAN+rVV10 force constants in VASP (130 atoms): 633 s on 16 vCPUs (AMD EPYC)."]}